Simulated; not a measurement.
{"material": "amorphous SiO₂/largely crystalline HfO₂ with an oxide layer of 50% Ca and 50% Po", "family": "dipole layers between amorphous silica and largely crystalline hafnia", "design": {"dopant": "Ca", "codopant": "Po", "share": 50}, "added_cations_1e14_per_cm2": {"Ca": 3.63, "Po": 3.63}, "method": "Learned potentials made this structure. NEP89 quenched the two films, and PET-MAD relaxed them, and then, with every mass set to 25 u, melted the middle of the stack at 5000 K, held it at 3200 K for 4.5 ps, cooled it to 1400 K in 9 ps and then to 100 K, and relaxed it. r²SCAN at 500 eV (PAW, Γ point, dipole correction) then relaxed it for up to 12 steps, towards 0.12 eV/Å. Atoms tagged 0 stayed where the potentials put them, and those tagged 2 moved as one body. The undoped stacks' and crystalline oxides' values were calculated beforehand in the DFT code, with the same PAW files. A threshold shift is the vacuum step of a blank, which is the same stack with a layer of HfO₂, less this stack's.", "check_against_measurements": "This method missed its check: for six elements, differences between mean shifts were 0.32 V off, where 0.25 was allowed and predicting no change gives 0.44. That supports a large change's direction, and not its size. The other quantities are unchecked. No measured shift was compared for Ca. No measured shift was compared for Po.", "limits": "There is no silicon channel, gate metal or fixed charge, and the layer was put at the interface by hand. The potentials have no explicit long-range electrostatics. PET-MAD's energies favour large dipoles more than r²SCAN's do, so it probably exaggerates differences between layers. The slab's free faces can set its gap. The melt's height is fixed by an assumed volume for each oxide, which the added thickness mostly repeats.", "note": "This is one small glass. Its step scatters from glass to glass by 0.6 to 1.2 V, depending on the layer, so only the mean of many is a prediction. A state's shares are as the DFT code divides it among the atoms, and another division would give other shares.", "zero_of_the_shifts": "The blank only adds HfO₂ to HfO₂, which should shift nothing, yet its vacuum step lies 0.26 ± 0.05 V from that of the stack with no layer, for an unknown cause. So the zero of these shifts is unsure by about that much, and those from the blank were mostly more negative than the measured ones.", "threshold_shift_of_all_cells_V": {"mean": -0.968, "standard_error": 0.074, "cells": 127, "mean_from_the_stack_with_no_layer": -0.707}, "r2SCAN": {"vacuum_step_hafnia_less_silica_eV": -0.328, "slab_gap_eV": 2.815, "highest_filled_state_shares": {"O": 0.93, "Si": 0.04, "Hf": 0.0, "Ca": 0.02, "Po": 0.01}, "lowest_empty_state_shares": {"O": 0.47, "Si": 0.02, "Hf": 0.01, "Ca": 0.0, "Po": 0.49}, "threshold_shift_V": -1.291, "largest_force_left_eV_per_angstrom": 0.491, "dopants": {"Ca": {"effective_coordination_number": 5.12, "oxygen_bond_angstrom": 2.334, "share_of_its_oxygens_on_Si": 0.6, "share_of_its_oxygens_on_Hf": 0.45}, "Po": {"effective_coordination_number": 3.65, "oxygen_bond_angstrom": 2.089, "share_of_its_oxygens_on_Si": 0.47, "share_of_its_oxygens_on_Hf": 0.47}}, "Si_O_Si_bridges": 37, "oxygens_on_one_Si": 22, "O_O_bonds": 0}, "structure_from_the_learned_potentials": {"cell_angstrom": [10.5, 10.5, 29.0], "elements": "O O O O O O Si Si O Si Si O Si Si O O O Si O O O O O Si O Si O O O O O O Si O O Si Si Si O Si O O O O Si O O O Si O O Si Si Si O Si O O O Si O Si O O O Si O O O Si O O O Hf O Hf O O Hf O O O O O Hf Hf O O O O O O Hf O Hf O O O O Hf O O O O O O Hf Hf Hf Hf O O Hf O O O Hf Hf O O O Hf O O O Hf Hf Hf O Hf O O O Hf Hf O O Hf O O O O O Hf O O Ca O Po O O Po O Ca Ca O Po O O O O Po O Ca", "tags": "01001011010111000000111110000110010111011001010100001110001000111111111121122112221212221211211211112221111212112222212221212222212112111211211111111111111111111111", "positions_angstrom": [[6.141, 8.973, 7.313], [0.956, 3.514, 12.301], [9.391, 1.949, 9.073], [10.166, 5.298, 6.267], [0.828, 7.75, 9.852], [6.963, 2.756, 8.425], [8.354, 3.202, 9.182], [8.942, 0.766, 12.843], [1.742, 6.793, 5.495], [4.325, 8.639, 10.48], [8.683, 5.002, 6.873], [8.851, 0.367, 11.211], [1.802, 3.195, 16.359], [4.01, 0.201, 14.421], [5.403, 3.307, 6.467], [3.148, 7.397, 7.671], [1.824, 9.548, 7.996], [3.17, 6.574, 6.267], [3.683, 3.306, 8.445], [4.172, 9.455, 9.062], [5.333, 9.732, 14.16], [7.325, 2.752, 16.332], [8.021, 5.503, 12.65], [2.84, 3.032, 9.807], [5.116, 9.744, 11.356], [0.199, 6.823, 6.017], [8.494, 9.266, 6.589], [4.538, 7.1, 5.538], [6.724, 8.22, 5.017], [1.304, 3.571, 9.723], [3.391, 3.815, 11.106], [7.877, 6.436, 6.651], [0.592, 8.653, 8.583], [5.175, 7.366, 10.044], [10.077, 9.801, 9.066], [9.05, 0.403, 9.608], [1.543, 7.366, 11.226], [6.879, 9.623, 14.75], [7.638, 0.006, 8.827], [8.348, 5.197, 11.11], [4.428, 3.858, 13.43], [3.407, 5.007, 6.518], [8.854, 4.558, 8.446], [2.951, 8.24, 11.23], [5.357, 8.448, 5.956], [7.977, 3.63, 10.694], [4.016, 9.436, 6.298], [2.876, 9.823, 15.22], [8.147, 7.855, 5.807], [7.968, 3.675, 6.187], [6.979, 1.038, 6.48], [7.304, 10.127, 7.3], [0.868, 4.511, 11.019], [5.856, 5.938, 9.838], [10.33, 7.688, 20.211], [4.506, 4.257, 7.434], [0.11, 7.644, 7.419], [5.345, 5.358, 8.347], [1.105, 7.734, 18.0], [3.329, 9.028, 7.746], [9.567, 7.525, 5.039], [6.842, 2.643, 6.815], [9.944, 5.256, 10.842], [3.405, 3.722, 16.421], [0.059, 0.516, 13.277], [8.609, 2.323, 17.304], [3.108, 1.482, 10.223], [0.743, 7.667, 12.563], [7.464, 6.102, 10.046], [4.145, 4.821, 12.113], [7.352, 8.057, 14.956], [1.88, 5.783, 11.068], [10.35, 3.561, 23.981], [4.989, 6.641, 19.683], [1.614, 2.079, 15.169], [10.348, 10.252, 22.455], [5.098, 9.133, 22.168], [7.342, 4.906, 20.194], [8.624, 6.552, 19.898], [5.098, 6.411, 21.969], [5.099, 3.882, 22.159], [6.846, 3.562, 23.978], [1.29, 10.431, 18.088], [8.598, 9.137, 22.162], [6.698, 9.347, 18.588], [6.848, 5.0, 22.449], [10.351, 6.368, 23.92], [10.346, 1.118, 23.932], [1.85, 2.583, 17.866], [1.597, 9.132, 22.164], [5.064, 2.631, 18.39], [5.106, 0.128, 18.121], [1.597, 7.659, 23.552], [3.212, 2.545, 20.079], [1.513, 1.857, 13.223], [8.599, 3.886, 22.166], [6.083, 4.996, 15.236], [3.064, 7.12, 16.179], [0.918, 4.453, 15.902], [10.382, 9.216, 18.88], [5.106, 1.16, 21.971], [8.598, 6.414, 21.966], [3.345, 8.808, 23.983], [3.192, 7.636, 19.489], [5.013, 5.288, 18.303], [3.277, 0.008, 20.286], [5.76, 1.567, 16.808], [1.598, 2.412, 23.557], [3.418, 3.966, 18.647], [5.098, 7.661, 23.555], [6.857, 7.607, 19.796], [1.694, 5.255, 18.265], [10.35, 4.998, 22.449], [3.349, 6.365, 23.924], [1.603, 6.409, 21.966], [10.346, 8.809, 23.979], [3.348, 10.246, 22.454], [1.485, 6.444, 19.815], [6.847, 6.368, 23.923], [6.848, 8.81, 23.981], [8.599, 1.166, 21.971], [1.542, 1.302, 19.711], [1.6, 3.879, 22.162], [6.495, 10.379, 20.281], [3.349, 3.559, 23.979], [3.349, 4.998, 22.449], [8.597, 7.664, 23.551], [5.1, 2.414, 23.553], [3.351, 1.117, 23.924], [8.833, 3.249, 19.917], [1.594, 1.159, 21.974], [8.02, 10.182, 13.691], [4.58, 1.45, 15.288], [6.848, 10.252, 22.456], [0.231, 6.139, 16.773], [9.097, 3.775, 17.941], [8.596, 9.226, 18.153], [8.599, 2.414, 23.558], [0.067, 2.531, 20.105], [0.062, 10.428, 20.383], [6.853, 1.119, 23.931], [5.228, 7.99, 17.999], [3.684, 6.159, 12.94], [4.823, 1.177, 19.888], [8.6, 2.244, 13.19], [10.156, 5.115, 20.338], [7.332, 5.128, 17.045], [3.183, 0.79, 13.136], [3.207, 8.614, 17.543], [0.223, 7.716, 15.373], [3.333, 5.272, 20.325], [5.251, 1.098, 10.442], [7.894, 1.79, 18.722], [6.89, 3.506, 13.451], [2.337, 7.901, 14.086], [9.146, 6.397, 17.986], [9.06, 7.157, 14.047], [5.8, 1.969, 12.051], [9.66, 1.389, 16.631], [9.024, 5.73, 15.433], [6.828, 10.344, 16.223], [4.147, 5.229, 15.041], [5.455, 5.087, 11.171], [0.579, 0.046, 15.833]]}, "structure_after_r2SCAN": {"cell_angstrom": [10.5, 10.5, 29.0], "elements": "O O O O O O Si Si O Si Si O Si Si O O O Si O O O O O Si O Si O O O O O O Si O O Si Si Si O Si O O O O Si O O O Si O O Si Si Si O Si O O O Si O Si O O O Si O O O Si O O O Hf O Hf O O Hf O O O O O Hf Hf O O O O O O Hf O Hf O O O O Hf O O O O O O Hf Hf Hf Hf O O Hf O O O Hf Hf O O O Hf O O O Hf Hf Hf O Hf O O O Hf Hf O O Hf O O O O O Hf O O Ca O Po O O Po O Ca Ca O Po O O O O Po O Ca", "tags": "01001011010111000000111110000110010111011001010100001110001000111111111121122112221212221211211211112221111212112222212221212222212112111211211111111111111111111111", "positions_angstrom": [[6.141, 8.973, 7.313], [1.011, 3.576, 12.138], [9.391, 1.949, 9.073], [10.166, 5.298, 6.267], [0.94, 7.777, 9.833], [6.963, 2.756, 8.425], [8.358, 3.197, 9.178], [9.319, 0.774, 12.735], [1.742, 6.793, 5.495], [4.47, 8.643, 10.433], [8.683, 5.002, 6.873], [8.966, 0.369, 11.174], [2.348, 3.094, 15.836], [4.528, 0.16, 14.223], [5.403, 3.307, 6.467], [3.148, 7.397, 7.671], [1.824, 9.548, 7.996], [3.17, 6.574, 6.267], [3.683, 3.306, 8.445], [4.172, 9.455, 9.062], [5.841, 9.677, 14.026], [7.741, 2.83, 15.857], [8.134, 5.595, 12.556], [2.792, 3.076, 9.8], [5.459, 9.596, 11.285], [0.199, 6.823, 6.017], [8.494, 9.266, 6.589], [4.538, 7.1, 5.538], [6.724, 8.22, 5.017], [1.39, 3.854, 9.578], [3.515, 3.672, 11.193], [7.877, 6.436, 6.651], [0.592, 8.653, 8.583], [5.21, 7.323, 9.987], [10.077, 9.801, 9.066], [9.055, 0.405, 9.583], [1.699, 7.429, 11.183], [7.376, 9.573, 14.643], [7.638, 0.006, 8.827], [8.424, 5.273, 11.023], [4.929, 3.854, 13.353], [3.407, 5.007, 6.518], [8.854, 4.558, 8.446], [3.104, 8.306, 11.25], [5.357, 8.448, 5.956], [8.072, 3.687, 10.686], [4.016, 9.436, 6.298], [3.267, 9.825, 14.8], [8.147, 7.855, 5.807], [7.968, 3.675, 6.187], [6.979, 1.038, 6.48], [7.304, 10.127, 7.3], [0.93, 4.654, 10.93], [5.95, 5.942, 9.757], [10.739, 7.57, 19.906], [4.506, 4.257, 7.434], [0.11, 7.644, 7.419], [5.345, 5.358, 8.347], [1.53, 7.524, 17.706], [3.329, 9.028, 7.746], [9.567, 7.525, 5.039], [6.842, 2.643, 6.815], [10.02, 5.412, 10.768], [3.928, 3.64, 16.091], [0.491, 0.492, 12.89], [9.072, 2.413, 16.78], [2.579, 1.608, 10.452], [0.898, 7.731, 12.512], [7.545, 6.174, 9.954], [4.422, 4.735, 12.081], [7.796, 8.015, 14.895], [2.02, 5.848, 11.042], [10.726, 3.414, 23.615], [5.354, 6.515, 19.345], [2.21, 2.095, 14.541], [10.724, 10.104, 22.09], [5.475, 8.986, 21.802], [7.741, 4.835, 19.748], [8.976, 6.567, 19.582], [5.474, 6.264, 21.603], [5.475, 3.735, 21.793], [7.223, 3.415, 23.612], [1.66, 10.274, 17.672], [8.974, 8.99, 21.797], [7.046, 9.255, 18.264], [7.224, 4.853, 22.083], [10.727, 6.22, 23.555], [10.722, 0.971, 23.567], [2.293, 2.398, 17.319], [1.974, 8.985, 21.798], [5.524, 2.59, 18.164], [5.462, 0.07, 17.79], [1.974, 7.512, 23.187], [3.526, 2.397, 19.672], [1.881, 1.846, 12.541], [8.975, 3.74, 21.801], [6.546, 5.278, 15.019], [3.535, 7.157, 15.91], [1.506, 4.413, 15.458], [10.793, 9.029, 18.502], [5.482, 1.014, 21.606], [8.974, 6.267, 21.6], [3.722, 8.66, 23.617], [3.565, 7.522, 19.207], [5.331, 5.226, 17.889], [3.643, -0.146, 19.899], [6.283, 1.566, 16.617], [1.974, 2.266, 23.192], [3.776, 3.832, 18.271], [5.474, 7.514, 23.19], [7.186, 7.523, 19.509], [2.031, 5.043, 17.953], [10.727, 4.851, 22.084], [3.725, 6.218, 23.559], [1.979, 6.262, 21.601], [10.723, 8.662, 23.614], [3.724, 10.099, 22.089], [1.859, 6.284, 19.482], [7.224, 6.221, 23.558], [7.225, 8.663, 23.616], [8.976, 1.019, 21.606], [1.901, 1.137, 19.319], [1.976, 3.732, 21.797], [6.892, 10.324, 19.917], [3.726, 3.412, 23.614], [3.726, 4.85, 22.084], [8.974, 7.517, 23.185], [5.476, 2.267, 23.188], [3.727, 0.97, 23.558], [9.283, 3.277, 19.46], [1.971, 1.012, 21.609], [8.541, 10.126, 13.631], [5.045, 1.374, 15.135], [7.225, 10.105, 22.091], [0.555, 5.878, 16.501], [9.636, 3.819, 17.451], [8.96, 9.049, 17.964], [8.975, 2.266, 23.192], [0.441, 2.39, 19.648], [0.476, 10.262, 19.99], [7.229, 0.972, 23.566], [5.572, 7.912, 17.717], [3.901, 6.08, 12.838], [5.174, 1.07, 19.56], [9.11, 2.258, 13.159], [10.519, 5.0, 19.954], [7.676, 5.151, 16.855], [3.861, 0.822, 12.776], [3.582, 8.551, 17.348], [0.571, 7.509, 15.197], [3.726, 5.125, 19.955], [5.218, 1.14, 11.142], [8.282, 1.889, 18.163], [7.422, 3.522, 13.572], [2.62, 7.81, 13.936], [9.493, 6.354, 17.689], [9.382, 7.062, 13.912], [6.559, 1.668, 12.36], [10.11, 1.479, 16.101], [9.392, 5.505, 15.152], [7.328, 10.32, 16.098], [4.608, 5.313, 14.946], [5.596, 4.971, 10.988], [1.124, 0.194, 15.438]]}, "run_times": ["melt and quench of 2 cells with the learned potential PET-MAD, 64 runs (164 atoms): 1,978 to 8,835 s each on 4 vCPUs (AMD EPYC, Intel Xeon).", "r²SCAN relaxation, 127 runs (164 atoms): 495 to 2,556 s each on 16 vCPUs (AMD EPYC, Intel Xeon).", "HSE06 single point, 4 runs (164 atoms): 1,406 to 2,789 s each on 16 vCPUs (Intel Xeon)."]}